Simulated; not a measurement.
{"formula": "Cu3Au", "space_group": "Pm-3m", "property": "shifts of the vibrations at Γ with pressure", "method": {"name": "harmonic modes at Γ, from force constants by perturbation theory in r²SCAN, in cells with 2% less and more volume, with the shape and atoms relaxed", "program": "The DFT code, with our own scripts for the modes and their slopes", "known_error": "In our only test on a metal, Sb, the slope was nearly twice the measured one, while in 14 insulators without moments, half of 62 measured slopes, all under 10 cm⁻¹ per GPa, were met within 0.4."}, "notes": ["A Grüneisen parameter is −d ln ν/d ln V, and a slope is that times the frequency over the bulk modulus, both at zero pressure and 0 K.", "In our tests, two codes' Grüneisen parameters differed by up to 0.15 for lines above 170 cm⁻¹, and mostly by up to 0.4 for those from 90 to 150, and none under 90 was compared. For a line near 90 cm⁻¹ that pressure softens fast, they were −5.9 and −4.4.", "The k-points can move a metal's low modes far: in our tests a denser mesh raised one by half in one metal, and made a large imaginary one real in another.", "The values leave out spin–orbit coupling."], "caution": "Some of these results are doubtful; see the notes after them.", "values": {"highest_mode_slope_cm-1_per_GPa": 3.5, "highest_mode_gruneisen_parameter": 2.59, "least_gruneisen_parameter_of_modes_from_50_cm-1": 2.3, "modes": [{"frequency_cm-1": 120, "symmetry": "T1u", "allowed_in": "infrared", "gruneisen_parameter": 2.3, "slope_cm-1_per_GPa": 1.7, "kinetic_energy_and_motion": "Cu 71%, Au 29%"}, {"frequency_cm-1": 171, "symmetry": "T2u", "allowed_in": "neither Raman nor infrared", "gruneisen_parameter": 2.37, "slope_cm-1_per_GPa": 2.5, "kinetic_energy_and_motion": "Cu 100%"}, {"frequency_cm-1": 216, "symmetry": "T1u", "allowed_in": "infrared", "gruneisen_parameter": 2.59, "slope_cm-1_per_GPa": 3.5, "kinetic_energy_and_motion": "Cu 80%, Au 20%"}], "bulk_modulus_GPa": 161}, "measured": ["Measured: bulk modulus 152 GPa."], "structure": {"cell": {"a": 3.734}, "sites": [["Cu", "3c", 0, 0.5, 0.5], ["Au", "1a", 0, 0, 0]], "relaxed_in": "r²SCAN", "starting_structure": "a measured one from the Crystallography Open Database"}, "ground_state": {"method": "r²SCAN", "program": "dft", "energy_above_hull_meV_per_atom": 0, "magnetic_order": "none"}, "notes_on_the_results": {"notes": ["If it's really a metal, free electrons largely hide the infrared lines.", "A separate calculation of its harmonic spectrum, by frozen waves, found no imaginary mode at its own wavevectors."]}, "run_times": {"this_property": ["r²SCAN relaxation in a fixed cell, 3 runs (4 atoms, 4,394 k-points, 1 step): 24 s each on 4 vCPUs (Intel Xeon), summing to 72 s.", "r²SCAN DFPT Γ-point phonons with their ground state, 3 runs (4 atoms, 4,000 k-points): 96 s to 3.9 min each on 16 vCPUs, summing to 7.6 min.", "Together these used 2.1 vCPU-hours."]}}